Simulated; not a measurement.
{"formula": "RhAl0.25Mn0.75", "space_group": "Pm-3m", "property": "random alloy", "of": {"alloy": "RhAl1-xMnx", "x": 0.75}, "method": {"name": "r²SCAN on a special quasirandom cell of 64 atoms, at 0 K and without the entropy of mixing", "program": "The DFT code, and icet 4.0 for the arrangement", "known_error": "We have no test on such alloys, and in our tests on eight alloys of two metals, the mixing energy missed the measured or fitted one by 17 meV per atom on average, and by 48 in Cu–Au."}, "notes": ["Those differ slightly, which adds to the error of any difference between the runs, and can by itself fail a check.", "The cell's spins were started in the antiferromagnetic order that was found for MnRh. No other start was tried, so a lower state may exist, and a real alloy's spins may be disordered. The mixing energy is taken from each end member's own lowest state, which for RhAl has no moments.", "In our tests on metals, r²SCAN made strong magnets' moments 14% too large on average, and gave moments to many that have no magnetic order, which can also shift a mixing energy.", "Spin–orbit coupling is left out, though it is strong on Rh, and can change or remove the moments, and with them the order and any gap.", "The distances are means over each shared site's 8 nearest atoms.", "The formation energy is relative to fcc Rh, antiferromagnetic δ-Mn (lower in r²SCAN than its usual form) and fcc Al.", "Our list of phases has no other structure of this formula, so none was compared."], "structure": {"cell": {"a": 3.021}, "sites": [["Rh", "1a", 0, 0, 0], [{"Al": 0.25, "Mn": 0.75}, "1b", 0.5, 0.5, 0.5]], "relaxed_in": "r²SCAN", "starting_structure": "one between the relaxed RhAl and MnRh, both begun in the structure of RhAl, which is a calculated one from the Materials Project"}, "values": {"mixing_energy_meV_per_atom": -17.1, "interaction_parameter_eV_per_shared_site": -0.183, "formation_energy_eV_per_atom": -0.624, "net_spin_moment_μB_per_atom": null, "mean_sizes_of_spin_moments_in_atomic_spheres_μB": {"Rh": 0.13, "Mn": 3.9}, "density_g_per_cm3": 9.08, "volume_Å3_per_atom": 13.79, "volume_above_vegards_law_percent": 0.1, "mean_nearest_neighbour_distances_Å": {"Rh–Al": 2.59, "Rh–Mn": 2.63}}, "ground_state": {"method": "r²SCAN", "program": "dft", "energy_above_hull_meV_per_atom": 9}, "notes_on_the_results": {"notes": ["Among measured and predicted phases the hull is of MnRh (Pm-3m) and Rh2MnAl (Fm-3m), and lies 26 meV per atom below the end members in this structure, from which the mixing energy is taken.", "The mixing energy takes the end members on the cell's own k-points, and would be −17.0 meV per atom with them on their usual meshes. In our tests on small cells of metals, the k-points left errors of up to 4 meV per atom in the mixing energy.", "The cell's net moment of 0.15 μB per atom doesn't count as a value, since it depends on how this one arrangement shares the atoms between the two directions of spin.", "The structure is the supercell's average, in RhAl's symmetry, and the atoms lie up to 0.08 Å from its sites. A learned potential took the relaxation's first steps, and DFT finished it."]}, "run_times": {"this_property": ["r²SCAN single point, 12 runs: from 2 s (2 atoms, 2,048 k-points, light settings) to 27 s (2 atoms, 3,840 k-points) on 4 vCPUs, summing to 93 s.", "r²SCAN single point, 2 runs (8 atoms, spin-polarised): 11 s (2,048 k-points) and 55 s (960 k-points) on 16 vCPUs (AMD EPYC).", "r²SCAN single point (64 atoms, 120 k-points, spin-polarised): 4.9 min on 32 vCPUs (AMD EPYC).", "r²SCAN relaxation, 7 runs: from 4 s (2 atoms, 8,788 k-points, 4 steps) to 16 s (2 atoms, 8,788 k-points, spin-polarised, 4 steps) on 4 vCPUs, summing to 65 s.", "r²SCAN relaxation, 4 runs (spin-polarised): from 8 s (8 atoms, 392 k-points, 5 steps) to 8.2 min (64 atoms, 48 k-points, 4 steps) on 16 vCPUs (AMD EPYC), summing to 8.9 min.", "r²SCAN single point with band energies (2 atoms, 13×13×13 k-mesh, bands at 288 k-points): 3 s on 4 vCPUs (Intel Xeon 6975P-C).", "r²SCAN single point with band energies (8 atoms, 2,048 k-points, bands at 213 k-points, spin-polarised): 22 s on 16 vCPUs (AMD EPYC).", "The learned potential PET-OMat, first guess at the structure, which DFT may not use (2 atoms): 9 s on 4 vCPUs (AMD EPYC).", "r²SCAN single point (2 atoms, 2,048 k-points, spin-polarised, light settings): 6 s on 4 vCPUs (AMD EPYC).", "The learned potential PET-OMat, relaxations of the shaken end members, with the choice of their supercell (64 atoms): 23 s on 4 vCPUs (AMD EPYC).", "icet and the learned potential PET-OMat, search for a special quasirandom structure, and its relaxation to start DFT from (64 atoms): 17 s on 4 vCPUs (AMD EPYC).", "Together these used 5.6 vCPU-hours.", "Its runs, timed or not, include those on its pure end members."]}}